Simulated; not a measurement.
{"formula": "Ga2AlAsSe3", "space_group": "Cm", "property": "piezoelectric response", "method": {"name": "r²SCAN+rVV10, from the Berry phases and stresses of strained cells, the Born charges and the vibrations at Γ, at 0 K, with the response to a field in r²SCAN", "program": "dft", "known_error": "In our tests of r²SCAN on three crystals like wurtzite, d₃₃ was 2 to 20% from the measured one, and a soft crystal's coefficients, or those whose electrons' and atoms' parts largely cancel, can be much further off."}, "notes": ["The coefficients are the independent ones of one domain, in Voigt's notation, with x along a and y in the plane of a and b. e is for a held strain, and d for a free crystal. Both change sign in the inverted crystal."], "caution": "The crystal's structure or ground state is in some doubt; see the notes after the results.", "values": {"largest_longitudinal_e_C_per_m2": 0.23, "largest_longitudinal_d_pC_per_N": 3.2, "largest_shear_d_pC_per_N": 5.7, "size_of_hydrostatic_d_pC_per_N": 2.1, "largest_longitudinal_g_mV_m_per_N": 35.1, "largest_thickness_coupling_k2_percent": 0.7, "largest_shear_thickness_coupling_k2_percent": 0.7, "largest_clamped_film_e31f_C_per_m2": 0.12, "largest_harvesting_figure_GPa": 0.15, "e_C_per_m2": {"e11": 0.15, "e12": 0.09, "e13": -0.02, "e15": 0.1, "e24": 0.14, "e26": 0.11, "e31": 0.06, "e32": 0.1, "e33": 0.01, "e35": -0.01}, "d_pC_per_N": {"d11": 1.6, "d12": 0.5, "d13": -0.2, "d15": 4.0, "d24": 3.1, "d26": 4.8, "d31": 0.6, "d32": 1.0, "d33": -0.5, "d35": -0.8}, "elastic_constants_GPa": {"C11": 96.8, "C12": 13.0, "C13": 21.7, "C22": 112, "C23": 28.9, "C33": 89.7, "C44": 34.9, "C55": 24.6, "C66": 18.6, "C15": -1.2, "C25": 4.8, "C35": -12.7, "C46": 5.4}}, "structure": {"cell": {"a": 13.002, "b": 3.873, "c": 6.789, "beta": 99.18}, "sites": [["Ga", "2a", 0, 0, 0], ["Ga", "2a", 0.4921, 0, 0.5077], ["Al", "2a", 0.2289, 0, 0.7672], ["As", "2a", 0.4212, 0, 0.8173], ["Se", "2a", 0.1817, 0, 0.0811], ["Se", "2a", 0.681, 0, 0.548], ["Se", "2a", 0.9214, 0, 0.3102]], "relaxed_in": "r²SCAN+rVV10", "starting_structure": "a calculated one, made by putting other elements into a structure from the Materials Project or the Crystallography Open Database and relaxing it with the learned potential PET-OMat"}, "ground_state": {"method": "r²SCAN+rVV10", "program": "dft", "energy_above_hull_meV_per_atom": 28, "magnetic_order": "none"}, "notes_on_the_results": {"notes": ["The longitudinal e is largest in size along (x, y, z) = (0.66, 0.66, 0.37), at +0.23 C/m². Of that, +0.34 comes from the electrons with the atoms held, and −0.11 from the atoms' shifts, to which the vibration at 217 cm⁻¹ (50% Se and 49% Ga, by kinetic energy) gives −0.14.", "A plate's most nearly longitudinal thickness vibration has a coupling k² of up to 0.7%, with the plate's normal along (x, y, z) = (0.75, 0.55, 0.37). Along it, the static permittivity with the cell held is 10.0, and the stiffness against stretching is 81 GPa. A shear thickness vibration's k² is up to 0.7%, with the normal along (x, y, z) = (−0.45, 0.89, 0.09). Its motion is along (x, y, z) = (0.51, 0.09, 0.85), with an e of 0.16 C/m² in size and a stiffness at zero field of 35.7 GPa. The static permittivity along that normal is 11.1.", "In a film that its substrate holds in the plane, the transverse coefficient e₃₁,f, which is the charge on its faces for a stretch in the plane, is up to 0.12 C/m² in size, with the film's normal along (x, y, z) = (−0.41, 0.61, 0.68). With that normal, e₃₁,f is −0.12 C/m² for a stretch along (x, y, z) = (0.47, −0.50, 0.73), against +0.04 for one across that. Of the −0.12, −0.15 comes from the electrons with the atoms held, and +0.03 from the atoms' shifts. The harvesting figure e₃₁,f²/ε is up to 0.15 GPa, with the normal along (x, y, z) = (−0.52, −0.52, 0.68), where the film's relative permittivity is 10.2.", "In size, the largest longitudinal d is 3.2 pC/N, along (x, y, z) = (0.67, 0.67, 0.33). The largest voltage coefficient g of a plate with electrodes on its faces, which is d over the free crystal's permittivity, both along its normal, is 35.1 mV m/N, along (x, y, z) = (0.72, 0.61, 0.35). The largest shear coefficient of any cut is 5.7 pC/N in size, with the field along b, and the shear in a plane that contains the field. The hydrostatic coefficient, which is the polarisation that an equal pressure on all sides gives, is 2.1 pC/N in size.", "The remaining notes are on the crystal's structure and ground state.", "At its size, the gap in r²SCAN+rVV10 is typically 20 to 40% too narrow, by our tests, and can be under half the real one."]}, "run_times": {"this_property": ["r²SCAN+rVV10 finite-difference Γ-point phonons with their ground state (7 atoms, 128 k-points): 87 s on 16 vCPUs (AMD EPYC).", "r²SCAN DFPT permittivity and Born charges with their ground state (7 atoms, 128 k-points, 363-point k-mesh for the density and further k-points of its own for the field's response): 92 s on 16 vCPUs (AMD EPYC).", "r²SCAN+rVV10 single point with Berry-phase polarisation, 9 runs (7 atoms, 1,008 k-points): 28 to 61 s each on 16 vCPUs (AMD EPYC), summing to 5.9 min.", "Together these used 2.4 vCPU-hours."]}}